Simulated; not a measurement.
{"formula": "Mg2Rh2As", "space_group": "P4/mbm", "property": "electric field gradients and quadrupole couplings", "method": {"name": "r²SCAN", "program": "dft", "known_error": "In our tests on 74 crystals, 83 quadrupole couplings of various elements lay typically 10% from the measured ones, and within 25% four times in five, though small ones can be far off."}, "notes": ["The gradients are for atoms at rest. Vzz is the tensor's principal value of largest size. A coupling is the size of eQVzz/h, for the isotope's tabulated quadrupole moment Q (Stone, IAEA, INDC(NDS)-0833, 2021)."], "caution": "Some of these results are doubtful; see the notes after them.", "values": {"sites": {"Mg": {"Vzz_1e21_V_per_m2": 1.83, "asymmetry": 0.21, "isotope": "25Mg", "quadrupole_coupling_size_MHz": 8.79, "highest_NQR_line_MHz": 2.61}, "Rh": {"Vzz_1e21_V_per_m2": 6.04, "asymmetry": 0.5}, "As": {"Vzz_1e21_V_per_m2": 9.29, "asymmetry": 0.0, "Vzz_axis": "along c", "isotope": "75As", "quadrupole_coupling_size_MHz": 69.9, "highest_NQR_line_MHz": 34.9}}}, "structure": {"cell": {"a": 6.269, "c": 4.219}, "sites": [["Mg", "4g", 0.1606, 0.6606, 0], ["Rh", "4h", 0.3467, 0.8467, 0.5], ["As", "2b", 0, 0, 0.5]], "relaxed_in": "r²SCAN", "starting_structure": "a calculated one from the Alexandria database"}, "ground_state": {"method": "r²SCAN", "program": "dft", "energy_above_hull_meV_per_atom": 109, "magnetic_order": "none"}, "notes_on_the_results": {"notes": ["By Löwdin's projections, As's p orbital along the axis of Vzz holds 1.38 electrons, and the two across it 1.24 each on average. These counts move charge from anions to cations, so they compare only between sites with like neighbours, and to about 0.03 electron. In our tests an imbalance of under 0.2 electron followed the gradient poorly.", "At Mg and Rh, a coarser mesh of k-points may change the gradient by up to a quarter, or by 0.04 × 10²¹ V/m² where it is small."]}, "run_times": {"this_property": ["r²SCAN single point with electric field gradients (10 atoms, 2,420 k-points): 13 s on 16 vCPUs (AMD EPYC).", "r²SCAN single point with electric field gradients (10 atoms, 1,078 k-points): 30 s on 4 vCPUs (AMD EPYC).", "r²SCAN single point (10 atoms, 512 k-points): 26 s on 4 vCPUs (AMD EPYC).", "Together these used 7.2 vCPU-minutes."]}}